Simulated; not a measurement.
{"material": "amorphous SiO₂/largely crystalline HfO₂ with an oxide layer of 75% Dy and 25% Na", "family": "dipole layers between amorphous silica and largely crystalline hafnia", "design": {"dopant": "Na", "codopant": "Dy", "share": 75}, "added_cations_1e14_per_cm2": {"Dy": 5.44, "Na": 1.81}, "method": "Learned potentials made this structure. NEP89 quenched the two films, and PET-MAD relaxed them, and then, with every mass set to 25 u, melted the middle of the stack at 5000 K, held it at 3200 K for 4.5 ps, cooled it to 1400 K in 9 ps and then to 100 K, and relaxed it. r²SCAN in our DFT code at 500 eV (PAW, Γ point, dipole correction) then relaxed it for up to 12 steps, towards 0.12 eV/Å. Atoms tagged 0 stayed where the potentials put them, and those tagged 2 moved as one body. The undoped stacks' and crystalline oxides' values were calculated beforehand in our DFT code, with the same PAW files. A threshold shift is the vacuum step of a blank, which is the same stack with a layer of HfO₂, less this stack's. The learned potential is poor for open 4f shells, so it melted Y in place of Dy, and only the DFT relaxation tells the two apart. There Dy is trivalent, with its 4f electrons held in the core, so their levels are left out of the gap.", "check_against_measurements": "This method missed its check: for six elements, differences between mean shifts were 0.32 V off, where 0.25 was allowed and predicting no change gives 0.44. That supports a large change's direction, and not its size. The other quantities are unchecked. Measured with Dy alone, in other stacks: about −0.25 V from a 1 nm cap, of which an unknown share reached the interface (Van Elshocht et al., Journal of Vacuum Science and Technology B 27, 209, 2009). No measured shift was compared for Na.", "limits": "There is no silicon channel, gate metal or fixed charge, and the layer was put at the interface by hand. The potentials have no explicit long-range electrostatics. PET-MAD's energies favour large dipoles more than r²SCAN's do, so it probably exaggerates differences between layers. The slab's free faces can set its gap. The melt's height is fixed by an assumed volume for each oxide, which the added thickness mostly repeats.", "note": "This is one small glass. Its step scatters from glass to glass by 0.6 to 1.2 V, depending on the layer, so only the mean of many is a prediction. A state's shares are as our DFT code divides it among the atoms, and another division would give other shares.", "caution": "Some of these results are doubtful; see the notes after them.", "zero_of_the_shifts": "The blank only adds HfO₂ to HfO₂, which should shift nothing, yet its vacuum step lies 0.26 ± 0.05 V from that of the stack with no layer, for an unknown cause. So the zero of these shifts is unsure by about that much, and those from the blank were mostly more negative than the measured ones.", "threshold_shift_of_all_cells_V": {"mean": -0.84, "standard_error": 0.089, "cells": 127, "mean_from_the_stack_with_no_layer": -0.579}, "r2SCAN": {"vacuum_step_hafnia_less_silica_eV": -0.128, "slab_gap_eV": 4.038, "highest_filled_state_shares": {"O": 0.96, "Si": 0.0, "Hf": 0.04, "Dy": 0.0, "Na": 0.0}, "lowest_empty_state_shares": {"O": 0.61, "Si": 0.33, "Hf": 0.01, "Dy": 0.02, "Na": 0.02}, "threshold_shift_V": -1.26, "largest_force_left_eV_per_angstrom": 0.148, "dopants": {"Dy": {"effective_coordination_number": 5.13, "oxygen_bond_angstrom": 2.267, "share_of_its_oxygens_on_Si": 0.52, "share_of_its_oxygens_on_Hf": 0.59}, "Na": {"effective_coordination_number": 4.66, "oxygen_bond_angstrom": 2.343, "share_of_its_oxygens_on_Si": 0.7, "share_of_its_oxygens_on_Hf": 0.6}}, "Si_O_Si_bridges": 41, "oxygens_on_one_Si": 14, "O_O_bonds": 0}, "structure_from_the_learned_potentials": {"cell_angstrom": [10.5, 10.5, 29.0], "elements": "O O O Si O O Si Si O O O O O O Si O O Si Si O O O Si O O Si Si Si Si O O O Si Si O O O O O O O O O Si O Si O O O O O O Si Si Si O Si O Si O Si O O Si O Si Si O O O O O O O Hf O O O Hf O O O Hf O O O O Hf Hf Hf O Hf Hf Hf O Hf Hf O Hf O Hf Hf O O O Hf Hf O O O O O Hf O O O Hf O O O Hf Hf O Hf O Hf Hf O O O O O O O O O Hf O O O O O O O Dy O Na O Dy O O O Dy O O Dy O Dy Dy O O Na", "tags": "001010111011001110000110000011110101011110001100110011000111111100001100212122211211121222112121112111212212211112122212222121111112221122221212111111111111111111", "positions_angstrom": [[1.993, 1.491, 8.954], [4.124, 2.274, 7.558], [1.722, 8.466, 12.728], [9.264, 4.665, 6.033], [8.187, 0.509, 13.437], [5.684, 2.677, 5.526], [5.362, 10.419, 9.469], [6.276, 6.185, 13.431], [6.795, 0.677, 9.78], [8.797, 4.752, 7.588], [7.096, 9.225, 12.011], [1.05, 5.713, 9.686], [2.145, 7.383, 8.018], [10.11, 0.345, 8.71], [7.144, 5.525, 10.722], [9.642, 8.796, 12.473], [3.501, 3.244, 9.977], [0.971, 0.713, 7.947], [4.201, 2.12, 5.952], [4.209, 0.537, 5.59], [8.827, 8.846, 6.043], [6.492, 5.13, 12.141], [8.45, 0.33, 9.307], [0.707, 1.694, 6.664], [6.186, 9.282, 6.022], [2.077, 8.446, 6.785], [9.853, 7.606, 6.353], [4.667, 9.713, 6.41], [4.147, 2.21, 11.11], [2.273, 2.448, 14.591], [8.733, 5.213, 10.837], [6.737, 4.663, 9.379], [0.854, 7.152, 8.982], [9.25, 3.693, 11.067], [7.365, 2.613, 7.657], [6.878, 7.086, 10.442], [4.688, 10.034, 7.999], [5.367, 7.436, 12.604], [0.237, 6.385, 12.086], [0.739, 8.219, 10.261], [7.676, 6.614, 14.034], [10.065, 7.369, 7.979], [2.804, 2.816, 5.379], [7.881, 3.848, 8.574], [4.257, 0.825, 10.226], [7.322, 3.411, 16.867], [1.689, 9.894, 7.39], [1.978, 3.761, 7.656], [0.388, 3.809, 11.294], [8.975, 0.108, 10.828], [3.549, 8.567, 6.11], [7.71, 10.076, 8.046], [3.396, 1.46, 13.97], [1.161, 5.293, 11.264], [2.926, 2.761, 8.524], [8.186, 3.61, 5.36], [1.425, 3.113, 6.27], [5.148, 9.006, 10.327], [8.503, 9.955, 12.261], [7.55, 2.208, 15.784], [6.102, 8.19, 11.348], [8.769, 2.913, 12.357], [5.883, 3.402, 17.718], [0.418, 7.984, 11.892], [9.304, 6.249, 5.616], [7.235, 2.443, 6.034], [7.643, 9.903, 6.436], [7.726, 0.898, 5.744], [8.815, 2.975, 9.647], [5.513, 2.59, 11.788], [0.268, 4.088, 5.7], [0.856, 7.983, 5.801], [8.334, 4.89, 23.587], [3.012, 8.046, 15.441], [1.79, 3.137, 23.211], [1.413, 7.924, 18.222], [8.332, 1.391, 23.583], [0.318, 10.138, 21.826], [9.705, 8.388, 22.113], [1.566, 0.125, 19.079], [6.691, 1.534, 19.758], [0.316, 3.14, 21.824], [1.924, 6.655, 16.788], [6.997, 8.644, 19.248], [0.495, 5.208, 17.033], [3.041, 10.145, 21.628], [4.278, 8.363, 19.932], [1.79, 10.138, 23.214], [1.791, 6.637, 23.207], [7.041, 6.638, 23.215], [2.515, 5.185, 15.381], [10.118, 2.968, 18.999], [4.456, 8.39, 22.11], [3.436, 10.175, 19.341], [3.085, 8.39, 23.58], [7.829, 10.484, 19.685], [4.992, 6.758, 18.936], [7.031, 9.665, 15.766], [7.037, 3.138, 23.212], [8.673, 10.14, 17.867], [6.566, 3.525, 19.612], [7.362, 8.448, 17.272], [0.642, 1.389, 23.64], [3.499, 6.008, 17.931], [3.085, 4.888, 23.578], [9.704, 1.388, 22.112], [1.305, 9.235, 14.752], [5.893, 8.392, 23.64], [5.566, 3.137, 21.822], [0.015, 2.32, 17.163], [4.042, 1.502, 19.935], [8.806, 7.098, 17.47], [3.246, 3.251, 19.232], [3.043, 6.64, 21.624], [2.546, 5.216, 12.004], [5.569, 6.64, 21.825], [4.452, 1.388, 22.112], [0.644, 4.891, 23.637], [4.174, 10.241, 17.565], [8.292, 10.139, 21.629], [7.04, 10.138, 23.212], [9.702, 4.889, 22.112], [8.335, 8.388, 23.585], [1.392, 3.566, 16.188], [0.644, 8.386, 23.638], [8.654, 6.59, 19.471], [0.223, 9.414, 18.42], [0.238, 0.412, 14.114], [6.846, 5.726, 19.296], [0.551, 7.353, 15.153], [4.682, 4.604, 19.922], [8.291, 6.638, 21.629], [0.319, 6.638, 21.818], [5.892, 4.888, 23.637], [1.398, 3.593, 19.453], [9.553, 4.901, 19.937], [4.456, 4.888, 22.108], [5.89, 1.388, 23.638], [3.038, 3.134, 21.625], [3.083, 1.39, 23.588], [9.538, 1.27, 19.954], [8.288, 3.142, 21.628], [9.599, 8.429, 19.946], [5.571, 10.139, 21.819], [9.028, 0.536, 15.734], [3.059, 1.73, 12.308], [4.56, 4.542, 16.25], [5.096, 5.588, 14.316], [9.359, 5.797, 15.386], [8.203, 3.326, 18.282], [3.006, 3.084, 17.313], [5.562, 7.619, 17.189], [0.456, 2.394, 13.26], [7.581, 4.772, 16.109], [4.934, 1.59, 14.391], [3.138, 6.386, 13.754], [10.416, 3.835, 14.675], [4.724, 9.552, 15.732], [6.82, 2.312, 13.49], [0.306, 9.773, 16.427], [3.045, 10.412, 14.362], [2.702, 9.829, 11.038]]}, "structure_after_r2SCAN": {"cell_angstrom": [10.5, 10.5, 29.0], "elements": "O O O Si O O Si Si O O O O O O Si O O Si Si O O O Si O O Si Si Si Si O O O Si Si O O O O O O O O O Si O Si O O O O O O Si Si Si O Si O Si O Si O O Si O Si Si O O O O O O O Hf O O O Hf O O O Hf O O O O Hf Hf Hf O Hf Hf Hf O Hf Hf O Hf O Hf Hf O O O Hf Hf O O O O O Hf O O O Hf O O O Hf Hf O Hf O Hf Hf O O O O O O O O O Hf O O O O O O O Dy O Na O Dy O O O Dy O O Dy O Dy Dy O O Na", "tags": "001010111011001110000110000011110101011110001100110011000111111100001100212122211211121222112121112111212212211112122212222121111112221122221212111111111111111111", "positions_angstrom": [[1.993, 1.491, 8.954], [4.124, 2.274, 7.558], [1.794, 8.399, 12.592], [9.264, 4.665, 6.033], [8.237, 0.601, 13.343], [5.684, 2.677, 5.526], [5.392, 10.461, 9.449], [6.334, 6.272, 13.412], [6.834, 0.701, 9.768], [8.797, 4.752, 7.588], [7.156, 9.247, 11.985], [1.078, 5.706, 9.637], [2.145, 7.383, 8.018], [10.11, 0.345, 8.71], [7.208, 5.568, 10.69], [9.668, 8.774, 12.451], [3.545, 3.309, 9.921], [0.971, 0.713, 7.947], [4.201, 2.12, 5.952], [4.209, 0.537, 5.59], [8.827, 8.846, 6.043], [6.638, 5.208, 12.152], [8.472, 0.326, 9.302], [0.707, 1.694, 6.664], [6.186, 9.282, 6.022], [2.077, 8.446, 6.785], [9.853, 7.606, 6.353], [4.667, 9.713, 6.41], [4.239, 2.314, 11.048], [2.319, 2.365, 14.503], [8.797, 5.237, 10.743], [6.751, 4.672, 9.387], [0.854, 7.152, 8.982], [9.303, 3.712, 10.994], [7.365, 2.613, 7.657], [6.926, 7.122, 10.386], [4.688, 10.034, 7.999], [5.398, 7.478, 12.536], [0.27, 6.348, 12.056], [0.661, 8.202, 10.223], [7.678, 6.814, 14.047], [10.065, 7.369, 7.979], [2.804, 2.816, 5.379], [7.881, 3.848, 8.574], [4.322, 0.905, 10.199], [7.347, 3.348, 16.537], [1.689, 9.894, 7.39], [1.978, 3.761, 7.656], [0.444, 3.798, 11.171], [9.022, 0.112, 10.806], [3.549, 8.567, 6.11], [7.71, 10.076, 8.046], [3.486, 1.482, 13.832], [1.205, 5.28, 11.202], [2.926, 2.761, 8.524], [8.186, 3.61, 5.36], [1.425, 3.113, 6.27], [5.186, 9.06, 10.322], [8.561, 9.982, 12.24], [7.545, 1.976, 15.716], [6.164, 8.23, 11.301], [8.842, 2.961, 12.297], [5.944, 3.476, 17.404], [0.428, 7.958, 11.84], [9.304, 6.249, 5.616], [7.235, 2.443, 6.034], [7.643, 9.903, 6.436], [7.726, 0.898, 5.744], [8.843, 2.972, 9.604], [5.592, 2.716, 11.737], [0.268, 4.088, 5.7], [0.856, 7.983, 5.801], [8.428, 4.979, 23.227], [3.052, 8.081, 15.266], [1.883, 3.227, 22.851], [1.407, 7.982, 18.014], [8.425, 1.48, 23.223], [0.412, 10.228, 21.466], [9.798, 8.477, 21.752], [1.749, 0.256, 18.764], [6.865, 1.59, 19.35], [0.41, 3.229, 21.464], [1.928, 6.698, 16.6], [7.076, 8.627, 18.886], [0.508, 5.228, 16.818], [3.135, 10.234, 21.268], [4.381, 8.456, 19.586], [1.884, 10.228, 22.853], [1.884, 6.726, 22.847], [7.135, 6.727, 22.855], [2.522, 5.233, 15.173], [10.144, 3.043, 18.675], [4.55, 8.479, 21.75], [3.598, 10.288, 19.01], [3.178, 8.48, 23.219], [7.922, 10.476, 19.317], [5.075, 6.819, 18.65], [7.104, 9.625, 15.434], [7.131, 3.227, 22.852], [8.783, 10.07, 17.52], [6.643, 3.59, 19.293], [7.437, 8.397, 16.893], [0.735, 1.478, 23.279], [3.526, 6.073, 17.709], [3.178, 4.977, 23.218], [9.798, 1.478, 21.752], [1.393, 9.25, 14.569], [5.987, 8.481, 23.28], [5.66, 3.226, 21.462], [0.022, 2.324, 16.863], [4.212, 1.619, 19.587], [8.796, 6.953, 17.095], [3.314, 3.338, 18.93], [3.137, 6.729, 21.264], [2.607, 5.202, 11.899], [5.662, 6.729, 21.465], [4.545, 1.477, 21.752], [0.737, 4.98, 23.277], [4.326, 10.309, 17.235], [8.386, 10.228, 21.268], [7.133, 10.228, 22.852], [9.796, 4.978, 21.752], [8.428, 8.478, 23.225], [1.448, 3.59, 15.994], [0.737, 8.475, 23.278], [8.726, 6.651, 19.139], [0.346, 9.567, 18.184], [0.329, 0.381, 13.826], [6.925, 5.775, 18.998], [0.552, 7.415, 14.984], [4.768, 4.682, 19.589], [8.385, 6.728, 21.269], [0.412, 6.727, 21.458], [5.986, 4.978, 23.276], [1.443, 3.636, 19.042], [9.639, 4.982, 19.609], [4.549, 4.977, 21.748], [5.984, 1.477, 23.278], [3.131, 3.223, 21.265], [3.177, 1.479, 23.228], [9.648, 1.282, 19.568], [8.382, 3.231, 21.268], [9.642, 8.529, 19.606], [5.664, 10.229, 21.459], [9.141, 0.526, 15.495], [3.118, 1.857, 12.211], [4.564, 4.6, 16.051], [5.127, 5.655, 14.229], [9.43, 5.783, 15.151], [8.278, 3.535, 17.9], [3.122, 3.117, 17.026], [5.62, 7.619, 16.864], [0.598, 2.376, 13.062], [7.583, 4.438, 15.384], [5.014, 1.609, 14.268], [3.206, 6.442, 13.592], [10.547, 3.861, 14.435], [4.847, 9.565, 15.422], [6.928, 2.502, 13.484], [0.508, 9.904, 16.215], [3.168, 10.384, 13.999], [3.05, 9.927, 11.473]]}, "notes_on_the_results": {"known_limit": "Where our DFT code holds a lanthanide's 4f shell in the core, it uses pslibrary's PAW files with an added f projector. That projector was set by agreement with VASP, so a repeat in VASP isn't wholly independent. "}, "run_times": ["melt and quench of 2 cells with the learned potential PET-MAD, 64 runs (162 atoms): 2,286 to 7,151 s each on 4 vCPUs (AMD EPYC, Intel Xeon).", "r²SCAN relaxation in our DFT code, 127 runs (162 atoms): 120 to 1,140 s each on 16 vCPUs (AMD EPYC, Intel Xeon).", "HSE06 single point in our DFT code, 4 runs (162 atoms): 818 to 1,476 s each on 16 vCPUs (Intel Xeon)."]}